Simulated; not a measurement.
{"material": "amorphous Al₀.₆B₀.₄O₀.₃₃N₀.₇₈ on Si", "family": "amorphous insulators on silicon, germanium and other cubic channels", "design": {"channel": "Si", "host": "Al", "guest": "B", "share": 0.4, "nitrogen": 0.7}, "what": "one cell of amorphous Al₀.₆B₀.₄O₀.₃₃N₀.₇₈", "formula": "Al39B26N51O21", "method": "Quenched from the melt with the learned potential PET-MAD, which also gave the vibrations, and relaxed with its cell in r²SCAN (our DFT code). The gap with vibrations is from one snapshot, so its difference from the gap at rest is noisy. A gap is at Γ. It passes over one filled level for every 20 anions, and up to as many empty ones that are spread over fewer than ten atoms. The optical permittivity is from r²SCAN in VASP.", "check_against_measurements": {"summary": "This method failed its check, against internal photoemission from one group on 12 channels and photoemission from seven groups on silicon. Between channels, a change in the insulator's conduction edge over the channel's valence edge was 0.68 eV off (root mean square), where 0.5 was allowed and predicting no change gives 0.70. A change of insulator was 0.69 eV off for electrons, against 0.64, and 0.87 for holes, against 0.92. Without silica, both were about twice as far off as predicting no change. Against internal photoemission, the conduction edges of insulators other than silica lay 0.5 eV too low on silicon, on average, and 0.5 eV too high on germanium. Barriers for holes were 0.7 eV too high on average, and Al₂O₃'s and HfO₂'s on silicon 0.9 to 2.3 eV too high. Nine of the alloy channels weren't compared, SiGe among them. The channel's gap, which the barrier for electrons subtracts, is unchecked, as are the density, the permittivity and the bonds.", "properties": {}}, "caveats": ["By our own rule, a cell is partly crystallised if its cations' strongest Bragg peak is over half a perfect crystal's. Glassy ones have 0.15 to 0.4 of it, and some lie between.", "The hybrid's gaps of these glasses can miss those of real films by about 2 eV either way. Silica's is 9.9 eV against a measured 8.9 (Afanas'ev and Stesmans, 2000)."], "quench_ps": 14.1, "partly_crystallised": false, "density_g_cm3": 2.362, "optical_permittivity_zz": 3.174, "gap_ev": {"r2scan": 3.054, "hse06": 3.911, "dielectric_dependent_pbe0": 5.184, "dielectric_dependent_pbe0_with_vibrations": 4.894}, "cations": {"Al": {"anions_around": 3.923, "median_bond_angstrom": 1.844}, "B": {"anions_around": 2.769, "median_bond_angstrom": 1.427}}, "largest_force_left_ev_angstrom": 0.057, "structure_from_learned_potential": {"lattice_angstrom": [[11.904, 0.0, 0.0], [0.0, 11.904, 0.0], [0.0, 0.0, 11.904]], "sites_fractional": [["O", 0.2937, 0.8006, 0.1687], ["B", 0.5344, 0.5328, 0.2515], ["N", 0.184, 0.9947, 0.3663], ["Al", 0.2361, 0.8624, 0.3015], ["N", 0.0158, 0.8323, 0.8379], ["N", 0.2951, 0.2128, 0.632], ["N", 0.3368, 0.1371, 0.2871], ["O", 0.3423, 0.8342, 0.5779], ["N", 0.9175, 0.7559, 0.0231], ["N", 0.2048, 0.224, 0.8214], ["B", 0.6275, 0.8082, 0.4488], ["N", 0.9554, 0.1027, 0.4684], ["B", 0.0034, 0.7683, 0.3313], ["Al", 0.659, 0.2043, 0.2739], ["Al", 0.3293, 0.3152, 0.0917], ["B", 0.6714, 0.0055, 0.9228], ["N", 0.8283, 0.5215, 0.4365], ["Al", 0.0397, 0.2319, 0.4494], ["N", 0.691, 0.6812, 0.8048], ["Al", 0.7905, 0.8161, 0.2789], ["N", 0.35, 0.0731, 0.7747], ["Al", 0.5438, 0.4324, 0.0173], ["Al", 0.0537, 0.9866, 0.4544], ["O", 0.8492, 0.4935, 0.0891], ["Al", 0.7322, 0.4195, 0.1342], ["B", 0.2065, 0.5623, 0.7201], ["Al", 0.566, 0.9101, 0.2586], ["N", 0.8207, 0.8685, 0.6515], ["Al", 0.0913, 0.6897, 0.8318], ["O", 0.1029, 0.2704, 0.5878], ["Al", 0.6162, 0.0475, 0.5143], ["Al", 0.441, 0.8489, 0.477], ["O", 0.2043, 0.6495, 0.5211], ["O", 0.3678, 0.8091, 0.3557], ["O", 0.5442, 0.732, 0.4795], ["N", 0.6083, 0.5108, 0.8874], ["Al", 0.3021, 0.7352, 0.8513], ["N", 0.5972, 0.5088, 0.1472], ["B", 0.6754, 0.6202, 0.9029], ["B", 0.4467, 0.0282, 0.708], ["N", 0.4196, 0.5742, 0.2321], ["N", 0.7614, 0.0789, 0.5862], ["Al", 0.324, 0.28, 0.3447], ["O", 0.5401, 0.7706, 0.1964], ["N", 0.5787, 0.2993, 0.6528], ["N", 0.2072, 0.6796, 0.73], ["N", 0.9632, 0.3148, 0.3404], ["N", 0.4532, 0.9227, 0.7731], ["O", 0.0972, 0.4028, 0.2092], ["N", 0.6741, 0.3284, 0.0215], ["Al", 0.866, 0.7987, 0.518], ["Al", 0.6334, 0.6641, 0.1414], ["N", 0.1937, 0.6709, 0.9496], ["B", 0.28, 0.587, 0.4562], ["B", 0.0292, 0.4809, 0.8696], ["Al", 0.0689, 0.3561, 0.0729], ["Al", 0.9847, 0.1176, 0.0322], ["N", 0.9564, 0.2531, 0.0874], ["Al", 0.5628, 0.6069, 0.7546], ["Al", 0.7326, 0.6111, 0.3612], ["B", 0.5735, 0.4104, 0.6387], ["N", 0.1243, 0.7557, 0.3329], ["B", 0.8521, 0.1468, 0.5162], ["N", 0.7394, 0.7736, 0.4247], ["B", 0.2798, 0.1678, 0.748], ["N", 0.116, 0.092, 0.9613], ["N", 0.6503, 0.0758, 0.0062], ["N", 0.3275, 0.3799, 0.2293], ["Al", 0.6989, 0.3779, 0.8803], ["Al", 0.3228, 0.6995, 0.6253], ["O", 0.4554, 0.9882, 0.2152], ["N", 0.2709, 0.8866, 0.878], ["N", 0.4363, 0.2947, 0.4546], ["Al", 0.5654, 0.2127, 0.0472], ["Al", 0.1459, 0.9464, 0.9401], ["N", 0.2, 0.2042, 0.4275], ["Al", 0.525, 0.5804, 0.4881], ["Al", 0.1863, 0.7499, 0.0838], ["N", 0.7655, 0.6768, 0.2192], ["N", 0.8975, 0.0007, 0.065], ["O", 0.7071, 0.9229, 0.2114], ["O", 0.38, 0.5934, 0.5197], ["N", 0.5761, 0.9183, 0.4237], ["N", 0.8218, 0.2648, 0.5199], ["B", 0.8962, 0.3417, 0.7865], ["B", 0.2095, 0.2258, 0.5513], ["N", 0.2109, 0.4569, 0.7092], ["B", 0.9514, 0.7973, 0.927], ["N", 0.1297, 0.6196, 0.1336], ["Al", 0.8415, 0.6376, 0.0872], ["Al", 0.8872, 0.2452, 0.2196], ["N", 0.6172, 0.1721, 0.4176], ["B", 0.3476, 0.9591, 0.8223], ["B", 0.1365, 0.5784, 0.0221], ["B", 0.5273, 0.2387, 0.4249], ["B", 0.4888, 0.8172, 0.7333], ["Al", 0.7599, 0.0329, 0.1175], ["N", 0.0004, 0.3742, 0.8062], ["N", 0.5683, 0.521, 0.625], ["Al", 0.728, 0.2454, 0.6398], ["Al", 0.8325, 0.3714, 0.4113], ["O", 0.9975, 0.5803, 0.8205], ["Al", 0.4028, 0.7243, 0.2362], ["B", 0.0261, 0.4126, 0.2975], ["Al", 0.9674, 0.8798, 0.1191], ["O", 0.9179, 0.0331, 0.7127], ["N", 0.5921, 0.5442, 0.3566], ["N", 0.7875, 0.3148, 0.7718], ["B", 0.9332, 0.5734, 0.4098], ["N", 0.2597, 0.5373, 0.3539], ["Al", 0.0966, 0.7405, 0.4889], ["N", 0.4336, 0.7062, 0.7597], ["B", 0.2431, 0.1006, 0.3574], ["O", 0.7528, 0.3358, 0.2646], ["Al", 0.1364, 0.3291, 0.7305], ["N", 0.4495, 0.3131, 0.0042], ["O", 0.7004, 0.9344, 0.8488], ["O", 0.7034, 0.6613, 0.0097], ["O", 0.584, 0.8203, 0.6674], ["B", 0.4404, 0.1017, 0.2325], ["N", 0.0862, 0.4775, 0.9752], ["Al", 0.4452, 0.2194, 0.5977], ["N", 0.0296, 0.8667, 0.5544], ["O", 0.1095, 0.8774, 0.0689], ["N", 0.9399, 0.8456, 0.2684], ["Al", 0.9731, 0.8963, 0.7003], ["O", 0.7822, 0.1359, 0.224], ["O", 0.1978, 0.2715, 0.0279], ["Al", 0.7064, 0.8211, 0.7485], ["B", 0.3367, 0.4929, 0.2687], ["N", 0.9531, 0.6972, 0.4335], ["N", 0.5009, 0.0733, 0.6128], ["Al", 0.1344, 0.591, 0.2796], ["B", 0.1763, 0.1923, 0.9335], ["N", 0.0194, 0.5202, 0.3494], ["N", 0.5322, 0.1785, 0.1952], ["B", 0.8269, 0.9984, 0.6528]]}, "structure_after_r2scan": {"lattice_angstrom": [[12.121, -0.071, -0.018], [-0.071, 11.701, -0.135], [-0.018, -0.135, 11.816]], "sites_fractional": [["O", 0.2946, 0.8048, 0.1761], ["B", 0.5283, 0.5294, 0.2514], ["N", 0.1812, 0.9994, 0.3692], ["Al", 0.2363, 0.865, 0.3098], ["N", 0.0224, 0.832, 0.8383], ["N", 0.2977, 0.2099, 0.6275], ["N", 0.3356, 0.1362, 0.2832], ["O", 0.3539, 0.8403, 0.5882], ["N", 0.9128, 0.7502, 0.0137], ["N", 0.2039, 0.2172, 0.8179], ["B", 0.6282, 0.8053, 0.444], ["N", 0.9575, 0.1039, 0.4759], ["B", 0.0039, 0.7691, 0.3313], ["Al", 0.6594, 0.2069, 0.2716], ["Al", 0.3277, 0.3087, 0.0905], ["B", 0.6699, 0.0024, 0.9205], ["N", 0.8279, 0.5236, 0.4377], ["Al", 0.0421, 0.2335, 0.4497], ["N", 0.6891, 0.6795, 0.8009], ["Al", 0.7918, 0.8051, 0.2713], ["N", 0.3541, 0.075, 0.7732], ["Al", 0.5354, 0.4227, 0.0061], ["Al", 0.0588, 0.991, 0.465], ["O", 0.8061, 0.4908, 0.0273], ["Al", 0.7147, 0.4194, 0.1314], ["B", 0.2148, 0.5588, 0.7223], ["Al", 0.5726, 0.9129, 0.2598], ["N", 0.8227, 0.8667, 0.6498], ["Al", 0.1007, 0.6896, 0.8317], ["O", 0.1075, 0.27, 0.5886], ["Al", 0.6219, 0.0523, 0.516], ["Al", 0.4487, 0.8602, 0.4854], ["O", 0.206, 0.6567, 0.522], ["O", 0.3668, 0.8191, 0.3661], ["O", 0.5432, 0.7317, 0.4751], ["N", 0.6028, 0.5141, 0.8893], ["Al", 0.3078, 0.736, 0.8543], ["N", 0.5837, 0.5068, 0.1422], ["B", 0.6632, 0.6278, 0.902], ["B", 0.4501, 0.0276, 0.7096], ["N", 0.4173, 0.5783, 0.2447], ["N", 0.7638, 0.0816, 0.5926], ["Al", 0.3273, 0.2823, 0.3442], ["O", 0.5396, 0.7701, 0.2041], ["N", 0.5811, 0.2946, 0.6535], ["N", 0.2158, 0.6779, 0.732], ["N", 0.9606, 0.3118, 0.3407], ["N", 0.4615, 0.9272, 0.7836], ["O", 0.0949, 0.4019, 0.2115], ["N", 0.6625, 0.3221, 0.0208], ["Al", 0.8566, 0.7934, 0.5149], ["Al", 0.624, 0.6619, 0.1424], ["N", 0.1995, 0.6713, 0.9521], ["B", 0.2776, 0.59, 0.457], ["B", 0.0343, 0.4791, 0.8699], ["Al", 0.0736, 0.352, 0.0724], ["Al", 0.9803, 0.1152, 0.0262], ["N", 0.9545, 0.255, 0.0826], ["Al", 0.5597, 0.602, 0.754], ["Al", 0.7288, 0.6022, 0.3584], ["B", 0.5727, 0.4065, 0.6364], ["N", 0.1224, 0.7592, 0.3368], ["B", 0.8571, 0.1503, 0.5256], ["N", 0.737, 0.7663, 0.4174], ["B", 0.2814, 0.1659, 0.7442], ["N", 0.1086, 0.0877, 0.9548], ["N", 0.6477, 0.0671, 0.0106], ["N", 0.3273, 0.3804, 0.2272], ["Al", 0.7254, 0.4038, 0.9081], ["Al", 0.3264, 0.7033, 0.6261], ["O", 0.4615, 0.9875, 0.2188], ["N", 0.2752, 0.8895, 0.8796], ["N", 0.4395, 0.2947, 0.4537], ["Al", 0.5594, 0.2054, 0.0452], ["Al", 0.1444, 0.9408, 0.9348], ["N", 0.2015, 0.2121, 0.4238], ["Al", 0.52, 0.5781, 0.4842], ["Al", 0.1902, 0.753, 0.0879], ["N", 0.7633, 0.6594, 0.2106], ["N", 0.8959, 0.9967, 0.0626], ["O", 0.7107, 0.9151, 0.2083], ["O", 0.3777, 0.5943, 0.5185], ["N", 0.5851, 0.9194, 0.4231], ["N", 0.8283, 0.2703, 0.5321], ["B", 0.8999, 0.3454, 0.7885], ["B", 0.2127, 0.2293, 0.5492], ["N", 0.2179, 0.4513, 0.7131], ["B", 0.9513, 0.793, 0.9201], ["N", 0.1324, 0.6214, 0.1359], ["Al", 0.8211, 0.6385, 0.0643], ["Al", 0.8833, 0.2474, 0.2144], ["N", 0.6227, 0.1788, 0.4182], ["B", 0.3531, 0.9626, 0.8259], ["B", 0.1397, 0.5788, 0.0241], ["B", 0.5314, 0.2424, 0.4233], ["B", 0.4922, 0.8196, 0.7374], ["Al", 0.7607, 0.0274, 0.116], ["N", 0.0057, 0.3695, 0.8063], ["N", 0.5643, 0.5182, 0.6202], ["Al", 0.7313, 0.2532, 0.6511], ["Al", 0.8367, 0.3708, 0.4188], ["O", 0.0057, 0.5797, 0.8202], ["Al", 0.4024, 0.7313, 0.2458], ["B", 0.0241, 0.4109, 0.2996], ["Al", 0.9673, 0.8754, 0.1146], ["O", 0.9162, 0.0343, 0.7211], ["N", 0.5908, 0.5354, 0.3545], ["N", 0.7905, 0.3292, 0.7837], ["B", 0.9314, 0.5759, 0.4114], ["N", 0.2536, 0.5363, 0.3552], ["Al", 0.0961, 0.7441, 0.4925], ["N", 0.4373, 0.7068, 0.7635], ["B", 0.2423, 0.1037, 0.3545], ["O", 0.7556, 0.3428, 0.2578], ["Al", 0.1377, 0.3255, 0.7326], ["N", 0.4422, 0.2999, 0.9992], ["O", 0.7063, 0.938, 0.8417], ["O", 0.6839, 0.682, 0.0081], ["O", 0.5832, 0.8222, 0.6669], ["B", 0.4412, 0.1018, 0.2336], ["N", 0.0879, 0.4759, 0.9769], ["Al", 0.4467, 0.2151, 0.5961], ["N", 0.0423, 0.8729, 0.5642], ["O", 0.1077, 0.8754, 0.0673], ["N", 0.9383, 0.8356, 0.2615], ["Al", 0.9748, 0.8982, 0.7018], ["O", 0.7799, 0.1368, 0.2218], ["O", 0.1958, 0.2661, 0.0272], ["Al", 0.7059, 0.8194, 0.7437], ["B", 0.3329, 0.4951, 0.2707], ["N", 0.9533, 0.7011, 0.4369], ["N", 0.4997, 0.0659, 0.6077], ["Al", 0.1318, 0.5892, 0.2808], ["B", 0.1729, 0.1862, 0.9294], ["N", 0.0166, 0.5214, 0.3512], ["N", 0.5307, 0.1817, 0.1981], ["B", 0.8273, 0.0, 0.658]]}, "run_times": ["r²SCAN and HSE06 on the channel's crystal in our DFT code (8 atoms): 26 s on 16 vCPUs (Intel Xeon).", "melt, quench and vibrations of the glass with PET-MAD, 6 runs (137 atoms): 3,500 to 3,659 s each on 4 vCPUs (AMD EPYC).", "r²SCAN relaxation of the glass in our DFT code, 6 runs (137 atoms): 143 to 413 s each on 16 vCPUs (AMD EPYC, Intel Xeon).", "levels of the glass in our DFT code, once with HSE06 and twice with dielectric-dependent PBE0, 6 runs (137 atoms): 150 to 351 s each on 16 vCPUs (AMD EPYC, Intel Xeon).", "melt and quench of the insulator on the channel with PET-MAD, 10 runs (258 atoms): 602 to 1,133 s each on 16 vCPUs (AMD EPYC, Intel Xeon).", "r²SCAN relaxation of the stack in our DFT code, 10 runs (258 atoms): 82 to 277 s each on 16 vCPUs (AMD EPYC, Intel Xeon)."]}